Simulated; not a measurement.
{"formula": "K3BeH5", "space_group": "I4/mcm", "property": "electric field gradients and quadrupole couplings", "method": {"name": "r²SCAN", "program": "dft", "known_error": "In our tests on 74 crystals, 83 quadrupole couplings of various elements lay typically 10% from the measured ones, and within 25% four times in five, though small ones can be far off."}, "notes": ["The gradients are for atoms at rest. Vzz is the tensor's principal value of largest size. A coupling is the size of eQVzz/h, for the isotope's tabulated quadrupole moment Q (Stone, IAEA, INDC(NDS)-0833, 2021). A site's number counts its element's sites in the structure's order.", "Our tests had no ²H.", "The remaining notes are on the crystal's structure and ground state.", "The gap in r²SCAN is typically 20 to 30% too narrow, by our tests."], "values": {"sites": {"K1": {"Vzz_1e21_V_per_m2": -2.09, "asymmetry": 0.0, "Vzz_axis": "along c (towards a neighbouring H)", "isotope": "39K", "quadrupole_coupling_size_MHz": 3.05, "highest_NQR_line_MHz": 1.52}, "K2": {"Vzz_1e21_V_per_m2": -1.48, "asymmetry": 0.19, "Vzz_axis": "at right angles to c", "isotope": "39K", "quadrupole_coupling_size_MHz": 2.16, "highest_NQR_line_MHz": 1.09}, "Be": {"Vzz_1e21_V_per_m2": -0.051, "asymmetry": 0.0, "isotope": "9Be", "quadrupole_coupling_size_MHz": 0.066, "highest_NQR_line_MHz": 0.033}, "H1": {"Vzz_1e21_V_per_m2": 0.012, "asymmetry": 0.0, "isotope": "2H", "quadrupole_coupling_size_MHz": 0.0009, "highest_NQR_line_MHz": 0.0006}, "H2": {"Vzz_1e21_V_per_m2": 0.8, "asymmetry": 0.02, "isotope": "2H", "quadrupole_coupling_size_MHz": 0.055, "highest_NQR_line_MHz": 0.042}}}, "structure": {"cell": {"a": 7.312, "c": 10.653}, "sites": [["K", "4a", 0, 0, 0.25], ["K", "8h", 0.1775, 0.6775, 0], ["Be", "4b", 0, 0.5, 0.25], ["H", "4c", 0, 0, 0], ["H", "16l", 0.1146, 0.6146, 0.3305]], "relaxed_in": "r²SCAN", "starting_structure": "a calculated one from the Alexandria database"}, "ground_state": {"method": "r²SCAN", "program": "dft", "energy_above_hull_meV_per_atom": 6, "magnetic_order": "none"}, "run_times": {"this_property": ["r²SCAN single point with electric field gradients (18 atoms, 5×5×5 k-mesh): 8 s on 4 vCPUs (Intel Xeon)."]}}